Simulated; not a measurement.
{"formula": "K2MgF4", "space_group": "I4/mmm", "property": "phonon spectrum", "method": {"name": "harmonic phonons by finite displacements in r²SCAN", "program": "The DFT code for the forces and phonopy 4.13 for the interpolation, with our own scripts for the force constants and sums", "known_error": "In our tests of r²SCAN on insulators without moments, the highest optical frequency at Γ, without any longitudinal shift, was typically 1.3% from the measured one (91 crystals) and the entropy at 298 K 1.2% (62), with nine in ten within about 6 and 4%, but one soft polar mode was 30% too low."}, "notes": ["The force constants are from frozen waves at 10 distinct wavevectors, on a superlattice that is at least 11 Å across.", "The LO–TO splitting is from Born charges and ε∞ found by perturbation theory with r²SCAN.", "The optical frequencies at Γ are without the shift of the longitudinal modes.", "The sums over the modes are given whether or not the crystal survives to each temperature, and leave out anharmonicity and thermal expansion.", "An instability between the calculated wavevectors could be missed, as could a weak one to a uniform strain.", "The Debye temperature is that of a Debye spectrum with the same mean frequency, and can lie far from the usual one, which rests on the sound waves.", "The dispersion's lines are in the reciprocal axes of the conventional cell, and run from Γ up to the wave that doubles the primitive cell. A point with * is interpolated, which is least sure for the lowest branches, and can make a real mode imaginary. At ζ = 0 the longitudinal modes have their shift for that direction.", "Wavevectors q are in the reciprocal axes of the conventional cell.", "The remaining notes are on the crystal's structure and ground state.", "The gap of a halide in r²SCAN is typically 25 to 35% too narrow, by our tests."], "values": {"has_imaginary_modes": false, "highest_frequency_cm-1": 552, "optical_frequencies_at_gamma_cm-1": [117, 117, 148, 148, 180, 182, 182, 183, 183, 188, 208, 289, 289, 339, 350, 416, 495, 495], "highest_longitudinal_frequency_at_gamma_cm-1": 552, "frequencies_at_zone_boundary_cm-1": {"q = (0, 0, 1)": [46, 46, 103, 103, 121, 151, 151, 160, 178, 178, 186, 186, 190, 208, 290, 290, 334, 387, 495, 495, 502], "q = (1/2, 1/2, 0)": [107, 108, 118, 125, 129, 137, 145, 153, 154, 180, 194, 242, 265, 269, 297, 310, 372, 415, 423, 424, 498], "q = (1/2, 0, 1/2)": [112, 113, 115, 119, 130, 139, 141, 175, 181, 182, 198, 221, 234, 260, 284, 295, 316, 420, 459, 465, 493]}, "dispersion_cm-1": {"(ζ, 0, 0)": {"ζ = 0": [0, 0, 0, 117, 117, 148, 180, 180, 182, 183, 183, 188, 200, 208, 289, 339, 348, 350, 416, 495, 552], "ζ = 1/4*": [60, 69, 112, 117, 127, 142, 151, 167, 183, 185, 193, 196, 235, 243, 279, 327, 327, 378, 415, 494, 532], "ζ = 1/2": [108, 111, 113, 128, 130, 138, 140, 170, 181, 181, 200, 221, 234, 260, 287, 295, 312, 423, 457, 465, 493], "ζ = 3/4*": [83, 87, 107, 111, 143, 145, 159, 161, 178, 179, 180, 199, 200, 246, 280, 323, 334, 361, 459, 494, 516], "ζ = 1": [46, 46, 103, 103, 121, 151, 151, 160, 178, 178, 186, 186, 190, 208, 290, 290, 334, 387, 495, 495, 502]}, "(ζ, ζ, 0)": {"ζ = 0": [0, 0, 0, 117, 117, 148, 180, 180, 182, 183, 183, 188, 200, 208, 289, 339, 348, 350, 416, 495, 552], "ζ = 1/8*": [39, 52, 83, 118, 123, 153, 164, 170, 170, 179, 197, 198, 213, 226, 300, 333, 335, 359, 415, 484, 551], "ζ = 1/4": [78, 92, 121, 132, 135, 142, 155, 158, 162, 165, 208, 214, 248, 249, 314, 317, 330, 374, 414, 458, 540], "ζ = 3/8*": [104, 114, 124, 126, 133, 139, 140, 149, 160, 174, 198, 229, 263, 286, 290, 306, 362, 403, 414, 432, 517], "ζ = 1/2": [107, 108, 118, 125, 129, 137, 145, 153, 154, 180, 194, 242, 265, 269, 297, 310, 372, 415, 423, 424, 498]}, "(0, 0, ζ)": {"ζ = 0": [0, 0, 0, 117, 117, 148, 148, 182, 182, 183, 183, 188, 208, 232, 289, 289, 340, 350, 495, 495, 514], "ζ = 1/4*": [16, 16, 37, 115, 115, 148, 148, 181, 181, 184, 184, 185, 208, 227, 289, 289, 337, 358, 495, 495, 512], "ζ = 1/2": [31, 31, 72, 111, 111, 149, 149, 179, 180, 180, 185, 185, 208, 212, 289, 289, 335, 371, 495, 495, 508], "ζ = 3/4*": [42, 42, 104, 106, 106, 150, 150, 169, 179, 179, 185, 185, 197, 208, 290, 290, 334, 383, 495, 495, 504], "ζ = 1": [46, 46, 103, 103, 121, 151, 151, 160, 178, 178, 186, 186, 190, 208, 290, 290, 334, 387, 495, 495, 502]}}, "density_of_states": {"bin_width_cm-1": 40, "percent_of_modes": [0, 2, 12, 22, 16, 8, 7, 10, 5, 2, 6, 3, 4, 2]}, "mean_frequency_cm-1": 238, "mean_frequency_by_element_cm-1": {"K": 140, "Mg": 362, "F": 256}, "debye_temperature_of_the_mean_frequency_K": 457, "widest_gap_cm-1": 0, "zero_point_energy_meV_per_atom": 44.3, "vibrational_free_energy_meV_per_atom": {"50 K": 44, "100 K": 42, "200 K": 28, "298 K": 5, "600 K": -105, "1000 K": -311}, "vibrational_entropy_J_per_K_mol_atoms": {"50 K": 1.7, "100 K": 7.3, "200 K": 18.2, "298 K": 26.5, "600 K": 42.8, "1000 K": 55.2}, "isochoric_heat_capacity_J_per_K_mol_atoms": {"50 K": 4.5, "100 K": 12.0, "200 K": 19.3, "298 K": 21.9, "600 K": 24.1, "1000 K": 24.6}, "isochoric_specific_heat_at_298_K_J_per_g_K": 0.861, "mean_on_site_force_constant_N_per_m": {"K": 49, "Mg": 209, "F": 89}, "rms_displacement_along_one_axis_at_298_K_Å": {"K": 0.114, "Mg": 0.083, "F": 0.114}, "rms_displacement_along_one_axis_at_0_K_Å": {"K": 0.058, "Mg": 0.049, "F": 0.066}, "rms_displacement_by_axis_at_298_K_Å": {"K": {"c": 0.105, "perpendicular to c": 0.118}, "Mg": {"c": 0.09, "perpendicular to c": 0.079}, "F": {"c": 0.111, "perpendicular to c": 0.115}}}, "structure": {"cell": {"a": 3.959, "c": 13.126}, "sites": [["K", "4e", 0, 0, 0.3524], ["Mg", "2a", 0, 0, 0], ["F", "4c", 0, 0.5, 0], ["F", "4e", 0, 0, 0.1522]], "relaxed_in": "r²SCAN", "starting_structure": "a calculated one from the Materials Project"}, "ground_state": {"method": "r²SCAN", "program": "dft", "energy_above_hull_meV_per_atom": 0, "magnetic_order": "none"}, "notes_on_the_results": {"notes": ["The zone's boundary is listed only where a wave doubles the cell. The softest mode there has 45% of its kinetic energy on F, 40% on K and 15% on Mg, and moves the atoms mostly perpendicular to c.", "The spectrum has no gap wider than 6 cm⁻¹."]}, "run_times": {"this_property": ["r²SCAN single point, 25 runs: from 7 s (7 atoms, 128 k-points) to 25 s (14 atoms, 64 k-points) on 4 vCPUs (AMD EPYC), summing to 6.7 min.", "r²SCAN single point, 24 runs (28 atoms, 32 k-points): 9 to 17 s each on 16 vCPUs, summing to 4.8 min.", "r²SCAN DFPT permittivity and Born charges with their ground state (7 atoms, 100 k-points, further k-points of its own for the field's response): 5 s on 4 vCPUs (AMD EPYC).", "phonopy, phonon spectrum and thermal properties from given force constants (7 atoms): 3 s on 4 vCPUs (Intel Xeon).", "phonopy, phonon density of states from given force constants (7 atoms): 3 s on 4 vCPUs (Intel Xeon).", "phonopy, phonon dispersion from given force constants (7 atoms): 2 s on 4 vCPUs (Intel Xeon).", "Together these used 1.7 vCPU-hours."]}}